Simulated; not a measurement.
{"formula": "PdBe5", "space_group": "F-43m", "property": "Bader charges", "method": {"name": "r²SCAN, with Bader's analysis of the density", "program": "our DFT code", "known_error": "In our tests on over 100 crystals, our DFT code's and VASP's mean charges of an element differed by 0.01 e in the median, and by about 0.3 e at most, in perchlorates, where our DFT code's match a calculation with all the electrons."}, "notes": ["A Bader charge is not an oxidation state: in a salt it's usually smaller, and in an alloy it also counts how the atoms share the space.", "Our own script averages the atoms' charges, and gives any maximum of the density on a bond between two like atoms of a non-metal or metalloid to those atoms.", "Electrons between the atoms, as in an electride, count as an atom's unless the density has a maximum there."], "values": {"mean_charges_e": {"Pd": -3.19, "Be": 1.42}, "mean_basin_volumes_Å3": {"Pd": 26.0, "Be": 2.6}, "electrons_outside_the_atoms_per_formula_unit": 3.94}, "structure": {"cell": {"a": 5.975}, "sites": [["Pd", "4a", 0, 0, 0], ["Be", "4c", 0.25, 0.25, 0.25], ["Be", "16e", 0.6248, 0.6248, 0.6248]], "relaxed_in": "r²SCAN", "starting_structure": "a calculated one from the Materials Project"}, "ground_state": {"method": "r²SCAN", "program": "our DFT code", "energy_above_hull_meV_per_atom": 0, "magnetic_order": "none"}, "notes_on_the_results": {"notes": ["The density has maxima away from the nuclei, whose 3.94 electrons per formula unit belong to no atom.", "The basins leave out 27% of the cell, where the density is under 0.001 electrons per bohr³ or belongs to no atom."]}, "run_times": {"this_property": ["Our DFT code, r²SCAN single point with Bader charges (6 atoms, 12×12×12 k-mesh): 33 s on 4 vCPUs (AMD EPYC)."]}}